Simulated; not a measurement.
{"formula": "Zr5Hg3", "space_group": "P4/mmm", "property": "Bader charges", "method": {"name": "r²SCAN, with Bader's analysis of the density", "program": "our DFT code", "known_error": "In our tests on over 100 crystals, our DFT code's and VASP's mean charges of an element differed by 0.01 e in the median, and by about 0.3 e at most, in perchlorates, where our DFT code's match a calculation with all the electrons."}, "notes": ["Sites are numbered by element in the order of the structure's list, and are given only where an element's atoms differ by 0.05 e or more.", "A Bader charge is not an oxidation state: in a salt it's usually smaller, and in an alloy it also counts how the atoms share the space.", "Our own script averages the atoms' charges, and gives any maximum of the density on a bond between two like atoms of a non-metal or metalloid to those atoms.", "The values leave out spin–orbit coupling."], "caution": "Some of these results are doubtful; see the notes after them.", "values": {"mean_charges_e": null}, "structure": {"cell": {"a": 3.185, "c": 17.297}, "sites": [["Zr", "1a", 0, 0, 0], ["Zr", "2g", 0, 0, 0.2457], ["Zr", "2h", 0.5, 0.5, 0.3751], ["Hg", "1b", 0, 0, 0.5], ["Hg", "2h", 0.5, 0.5, 0.1208]], "relaxed_in": "r²SCAN", "starting_structure": "a calculated one from the Alexandria database"}, "ground_state": {"method": "r²SCAN", "program": "our DFT code", "energy_above_hull_meV_per_atom": 20, "magnetic_order": "ferromagnetic", "kind_of_order_is_decided_in_this_method": false}, "notes_on_the_results": {"notes": ["A run for this analysis departs from the ground state's: a moment differs by 0.37 μB. So one of the two isn't converged, or they are in different states. For that reason its figures, which follow, don't count as the crystal's values.", "Bader charges, in e, as each element's mean: Zr +0.79 and Hg −1.19.", "The density has maxima away from the nuclei, whose 0.39 electrons per formula unit belong to no atom.", "Where an element's atoms differ, their charges by site are: Zr1 +1.19, Zr2 +0.71 and Zr3 +0.68.", "The atoms' regions have mean volumes, in Å³, of: Zr 18.9 and Hg 26.3.", "The remaining notes are on the crystal's structure and ground state.", "The magnetic order is undecided, since the lowest states are too close to rank with confidence. DFT often gives a metal weak moments that the real one lacks, so this one's may not be real.", "The moments vanish in a run with spin–orbit coupling, so the magnetic order that is given may exist only without it."]}, "run_times": {"this_property": ["Our DFT code, r²SCAN single point with Bader charges, 2 runs (8 atoms, 484 k-points, spin-polarised): 58 to 59 s each on 4 vCPUs (AMD EPYC)."]}}